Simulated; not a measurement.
{"formula": "HfPd4Au2", "space_group": "P1", "property": "orbital make-up of the electronic states", "method": {"name": "r²SCAN, with Löwdin's projections of the states", "program": "our DFT code", "known_error": "In our tests on 61 crystals, our DFT code and VASP agreed within 0.05 eV on a centre and 1 point on a share nine times in ten, but another choice of orbitals often changes a share by 10 to 60% of itself, and typically moves a centre by 0.1 eV, or by 0.3 for an early metal's d and 0.7 for a metal's p."}, "notes": ["Our DFT code projects the states on free atoms' orbitals, made orthogonal by Löwdin's method, and our own script averages over energy, so counts and shares are approximate.", "A shell's centre is the mean energy of the middle 80% of its filled states, over all its element's atoms, and its marks are the means around their 10% and 90% points. Its count includes its share of the bonds, so a formally empty shell has one too.", "Energies are from the Fermi level, and states are counted down to −12 eV, or −17 for Hf 5d. A shell may have gaps between its marks, so its centre is a mean and needn't be a level. Weight in a distant band can pull a mark far out, and the centre too.", "Densities of states are of both spins, and are converged to about 5%, except beside narrow peaks and in dips. Those at the Fermi level are averaged over about 0.1 eV, so beside a steep edge they take in its tail.", "The rest of the states lies in shells that aren't named, such as most elements' outer s, or in no orbital, as between the atoms. Most metals' empty p shells aren't projected on, so their neighbours' counts and shares take in part of that weight.", "These states are calculated without spin–orbit coupling, which would split Au 5d and Hf 5d."], "values": {"filled_shells": {"Hf 5d": {"electrons_per_atom": 2.7, "centre_eV": -3.5, "lower_mark_eV": -6.0, "upper_mark_eV": -0.8}, "Pd 4d": {"electrons_per_atom": 9.3, "centre_eV": -2.87, "lower_mark_eV": -5.1, "upper_mark_eV": -1.1}, "Au 5d": {"electrons_per_atom": 9.6, "centre_eV": -4.72, "lower_mark_eV": -6.2, "upper_mark_eV": -2.2}}, "states_at_the_fermi_level_per_eV_per_atom": 0.29, "mean_states_per_eV_per_atom_in_ranges_from_the_fermi_level": {"−1.5 to 0 eV": 0.83, "−0.3 to 0 eV": 0.36, "0 to 0.3 eV": 0.28, "0 to 1.5 eV": 0.39}, "shares_at_the_fermi_level_percent": {"Pd 4d": 36, "Hf 5d": 21, "Au 5d": 7, "the rest": 36}, "states_at_the_fermi_level_per_eV_per_atom_of_its_element": {"Hf 5d": 0.43, "Pd 4d": 0.19, "Au 5d": 0.075}}, "structure": {"cell": {"a": 5.66, "b": 6.367, "c": 6.97, "alpha": 111.48, "beta": 91.09, "gamma": 102.51}, "sites": [["Hf", "1a", 0, 0, 0], ["Hf", "1a", 0.4052, 0.6987, 0.5784], ["Pd", "1a", 0.0533, 0.2735, 0.44], ["Pd", "1a", 0.1975, 0.8488, 0.295], ["Pd", "1a", 0.2673, 0.1135, 0.7179], ["Pd", "1a", 0.3404, 0.4142, 0.1513], ["Pd", "1a", 0.4877, 0.9865, 0.008], ["Pd", "1a", 0.5461, 0.2866, 0.4438], ["Pd", "1a", 0.7657, 0.1216, 0.722], ["Pd", "1a", 0.91, 0.7027, 0.5841], ["Au", "1a", 0.1282, 0.5594, 0.8683], ["Au", "1a", 0.6273, 0.5549, 0.8664], ["Au", "1a", 0.6994, 0.8544, 0.2993], ["Au", "1a", 0.8389, 0.4088, 0.1576]], "relaxed_in": "r²SCAN", "starting_structure": "a calculated one from the Alexandria database"}, "ground_state": {"method": "r²SCAN", "program": "our DFT code", "energy_above_hull_meV_per_atom": 45, "magnetic_order": "none"}, "notes_on_the_results": {"notes": ["Within 1.5 eV of the Fermi level the density of states, per eV and atom and averaged over about 0.1 eV, is highest (1.44) at the lower end of that range. Within 1.5 eV of the Fermi level it is lowest (0.25) at +0.30 eV."]}, "run_times": {"this_property": ["Our DFT code, r²SCAN single point with density of states (14 atoms, 252 k-points, 1,440-point k-mesh for the density of states): 3.9 min on 16 vCPUs (AMD EPYC)."]}}